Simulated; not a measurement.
{"conductor": "IrAl (CsCl type)", "grain_boundary": "asymmetric 52.2° boundary (3 -4 0)/(2 -11 10) (Σ75)", "guest": "Al in place of Ir", "series": ["Al in place of Ir at the asymmetric 52.2° boundary (3 -4 0)/(2 -11 10) (Σ75) of IrAl (CsCl type)", "5.95 guests per nm² at the asymmetric 52.2° boundary (3 -4 0)/(2 -11 10) (Σ75) of IrAl (CsCl type)"], "method_of_the_energies": "Plane-wave PAW DFT in our DFT code, at 0 K, without vibrations or spin–orbit coupling. The periodic cell has 322 atoms, and two boundaries about 17 Å apart, which an inversion makes alike. r²SCAN relaxed its atoms (to 0.015 eV/Å, on a coarser mesh, and without the program's test for saddles) and its third vector. The energies are single points on a mesh of 16 k-points in the whole zone, in a single layer along the normal, with a Gaussian smearing of 0.15 eV extrapolated to none, and with the search for lower electronic states on. Those in PBEsol and RPBE are on r²SCAN's structures, scaled evenly to each method's own bulk volume. The plane waves fade out smoothly around 570 eV in r²SCAN, 450 eV in PBEsol and 450 eV in RPBE. The segregation energy is the mean cost of moving a guest to the boundary from the perfect crystal, so a negative one favours the boundary. In the perfect crystal the guest is the same antisite, which needn't be the way in which the crystal takes up that excess. That cell is fixed, and has 144 sites and 70 k-points. Any of the host's formula units that are gained or lost count at the bulk's energy. The clean boundary has the same cutoffs and k-points.", "method_of_the_resistance": "Landauer transmission at zero bias between two semi-infinite perfect crystals, from plane-wave PAW DFT in our DFT code, in r²SCAN, PBEsol, LAK (the meta-GGA of Lebeda, Aschebrock and Kümmel) and PBEsol+SOC (with spin–orbit coupling), all on one structure. The junction's potential comes from a slab of 463 atoms, with about 15 Å or more of each crystal, k-points that span 38 Å or more, a Gaussian smearing of 0.1 eV and no search for lower electronic states. Each crystal's potential comes from a bulk run of its own. The plane waves fade out smoothly around 570 eV in r²SCAN, 330 eV in PBEsol, 570 eV in LAK and 330 eV in PBEsol+SOC. The conductance per area, G, is averaged over the electrons' energies at 300 K, with the atoms at rest, and is summed over 50 inequivalent k-points in r²SCAN, on a fixed mesh of 12×8. With G₁ and G₂ the perfect crystals' ballistic conductances, the specific resistance is 1/G − (1/G₁ + 1/G₂)/2, a formula that takes the arriving electrons' directions to be randomised. 1 fΩ m² is 10⁻¹⁵ Ω m². The junction is one boundary of the periodic cell, cut midway to the next on each side, and not relaxed again. The program's second, refined self-consistent run was left out.", "structure_found_by": "The clean boundary is the lowest that r²SCAN relaxed after a search on learned potentials. Each of its repeats was given 8 guests. 4 independent searches, and one more from their best, made 11,276 trials on the learned NEP89 and PET-MAD-XS, many with annealing, that varied the guests' places and the host's atoms. The learned PET-MAD ranked the best, and another learned potential annealed the lowest again. r²SCAN relaxed 27 candidates, and this is the lowest that ended soundly, as the relaxation's mesh ranked them. No larger repeat was tried, and the search kept the boundary to a layer about 10 Å thick. The host could rebuild, so the added resistance includes any change of the host's own form, and the segregation energy any gain that the clean boundary's search had missed. A guest here is one more Al atom and one Ir atom fewer, on no fixed site.", "tests": "For three lone O and C atoms at such boundaries in Ru and Cu, finer meshes at the boundary changed the segregation energy by at most 0.025 eV (2.5%). A finer sum over k-points, with 15 Å of each crystal in place of 11, changed the added resistance by at most 3% of itself. Thicker grains weren't tested with a guest. Without one, grains about 1.7 times as thick changed the resistance by 7% in MoSi2, by 4% in Cu and by under 2% in seven other conductors. On 15 ordered grain boundaries in 11 conductors, 25 Å of each crystal in the slab changed the resistance by at most 0.5%. As a second code, SIESTA with TBtrans repeated 21 of our smaller general boundaries and faults in PBEsol, on the same structures and by the same formula. Of those, 9 had guests, and all were drawn at random. Our DFT code's whole resistance differed from SIESTA's by a median 0.9%, and by at most 19%.", "lab_check": "We found no usable measurement of what a known amount of an impurity adds to a boundary's resistance. On elemental metals' clean boundaries this method missed its lab check, as in earlier studies, since real polycrystals resisted up to several times as much. These energies haven't been compared with measurements.", "geometry": {"chosen": "At random, from the boundaries with unlike planes on the two sides that fit a small periodic cell, are turned by over 15° and lie over 10° from a symmetric one, leaving out those near Σ3 to Σ11. It stands for a general boundary, but isn't a draw from a real film's.", "lower grain": {"plane": "(3 -4 0)", "along_x": "[0 0 -1]"}, "upper grain": {"plane": "(2 -11 10)", "along_x": "[-1 -2 -2]"}, "disorientation_deg": 52.2, "that_smallest_equivalent_rotation's_axis_from_the_boundary's_normal_deg": 90, "sigma": 75, "largest_strain_of_either_grain_in_the_plane_percent": 0.0, "r²SCAN_lattice_constants_A": [2.994, 2.994, 2.994]}, "doubts": ["The added resistance includes any change of the host's own form, which wasn't told apart from the guests' effect.", "Some of these results are doubtful; see the notes after them."], "guests_per_nm2": 5.95, "Al_atoms_beyond_the_formula's_per_nm2": 11.9, "segregation_energy_eV": {"r²SCAN": -1.93, "PBEsol": -1.79, "RPBE": -1.78}, "resistance": {"r²SCAN": {"specific_resistance_fOhm_m2": 15.6, "conductance_per_fOhm_m2": 0.05313, "perfect_crystal's_ballistic_conductance_per_fOhm_m2": {"lower grain": 0.307, "upper grain": 0.31}, "percent_of_channels_reflected": {"lower grain": 82.7, "upper grain": 82.9}, "percent_that_must_reflect_for_want_of_a_channel_at_the_same_wavevector_of_this_cell": {"lower grain": 14.0, "upper grain": 15.0}, "change_in_the_resistance_on_every_other_k_point_percent": -6.2}, "PBEsol": {"specific_resistance_fOhm_m2": 13.5, "conductance_per_fOhm_m2": 0.06024, "perfect_crystal's_ballistic_conductance_per_fOhm_m2": 0.326, "percent_of_channels_reflected": 81.5, "percent_that_must_reflect_for_want_of_a_channel_at_the_same_wavevector_of_this_cell": 13.0, "change_in_the_resistance_on_every_other_k_point_percent": -3.6}, "LAK": {"specific_resistance_fOhm_m2": 18.0, "conductance_per_fOhm_m2": 0.0464, "perfect_crystal's_ballistic_conductance_per_fOhm_m2": 0.281, "percent_of_channels_reflected": 83.5, "percent_that_must_reflect_for_want_of_a_channel_at_the_same_wavevector_of_this_cell": 16.0, "change_in_the_resistance_on_every_other_k_point_percent": -5.4}, "PBEsol+SOC": {"specific_resistance_fOhm_m2": 13.3, "conductance_per_fOhm_m2": 0.06034, "perfect_crystal's_ballistic_conductance_per_fOhm_m2": {"lower grain": 0.305, "upper grain": 0.308}, "percent_of_channels_reflected": {"lower grain": 80.2, "upper grain": 80.4}, "percent_that_must_reflect_for_want_of_a_channel_at_the_same_wavevector_of_this_cell": {"lower grain": 11.0, "upper grain": 12.0}, "change_in_the_resistance_on_every_other_k_point_percent": -3.8}}, "its_range_across_methods_as_percent_of_their_mean": 31.0, "resistivity_that_one_such_boundary_across_a_line_every_10_nm_would_add_uOhm_cm": {"r²SCAN": 156, "PBEsol": 135, "LAK": 180, "PBEsol+SOC": 133}, "the_clean_boundary": {"r²SCAN_energy_J_m2": 1.59, "specific_resistance_fOhm_m2": {"r²SCAN": 9.71, "PBEsol": 8.8, "LAK": 11.7, "PBEsol+SOC": 9.67}}, "added_resistance": {"fOhm_m2": {"r²SCAN": 5.87, "PBEsol": 4.73, "LAK": 6.26, "PBEsol+SOC": 3.64}, "as_percent_of_the_clean": {"r²SCAN": 60.4, "PBEsol": 53.8, "LAK": 53.3, "PBEsol+SOC": 37.6}, "agreement": "Every method has the resistance rise.", "fOhm_m2_on_every_other_k_point": {"r²SCAN": 5.3, "PBEsol": 4.35, "LAK": 5.87, "PBEsol+SOC": 3.54}}, "the_boundary": {"about": "In r²SCAN, against the perfect crystal with as many atoms, so that the excess volume and the changes in pairs include the change of composition. An atom is disturbed if its dozen or so nearest neighbours lie, as a root mean square, over 0.26 Å from their places on either side, where one of the wrong element counts as missing. A guest's neighbours reach to 1.25 times its shortest bond to another element, allowing for the atoms' sizes.", "the_guest_in_the_bulk": {"sort": "in an atom's place", "neighbours_A": [["Al", 2.64], ["Al", 2.64], ["Al", 2.64], ["Al", 2.64], ["Al", 2.64], ["Al", 2.64], ["Al", 2.64], ["Al", 2.64], ["Ir", 2.94], ["Ir", 2.94], ["Ir", 2.94], ["Ir", 2.94], ["Ir", 2.94], ["Ir", 2.95]], "Voronoi_volume_A3": 13.8, "Bader_charge_e": 1.59}, "with_the_guests": {"repeat's_area_A2": 134.4, "excess_volume_A3_per_A2": 1.04, "disturbed_atoms_per_nm2": 56.5, "thickness_of_their_layer_A": 9.2, "change_in_pairs_within_2.79_A_per_nm2": {"Al–Al": 23.8, "Al–Ir": -52.1, "Ir–Ir": 0.0}, "shortest_distances_A": {"Al–Al": {"here": 2.53, "in_the_bulk": 2.99}, "Al–Ir": {"here": 2.39, "in_the_bulk": 2.59}, "Ir–Ir": {"here": 2.88, "in_the_bulk": 2.99}}, "roomiest_hole's_distance_to_its_atoms_A": {"here": 2.56, "in_the_bulk": 1.67}}, "clean": {"repeat's_area_A2": 134.4, "excess_volume_A3_per_A2": 0.53, "disturbed_atoms_per_nm2": 37.9, "thickness_of_their_layer_A": 6.0, "change_in_pairs_within_2.79_A_per_nm2": {"Al–Al": 5.2, "Al–Ir": -31.2, "Ir–Ir": 5.2}, "shortest_distances_A": {"Al–Al": {"here": 2.58, "in_the_bulk": 2.99}, "Al–Ir": {"here": 2.35, "in_the_bulk": 2.59}, "Ir–Ir": {"here": 2.68, "in_the_bulk": 2.99}}, "roomiest_hole's_distance_to_its_atoms_A": {"here": 2.19, "in_the_bulk": 1.67}}}, "structure": {"repeat_in_the_plane_A": [[8.9808, 0.0, 0.0], [-2.9936, 14.968, 0.0]], "lower_crystal": {"fills_the_heights_below_A": -0.15, "vectors_A": [[-2.9936, 0.0, 0.0], [0.0, -14.968, 0.0], [0.0, -4.191, 0.5987]], "atoms_A": [["Ir", -4.49, 29.936, 0.0], ["Al", -5.987, 32.032, -0.299]]}, "atoms_between_A": [["Ir", 1.495, -0.002, -0.005], ["Ir", 4.49, 0.0, 0.0], ["Ir", 7.485, 0.002, 0.005], ["Al", 5.986, 12.862, 0.276], ["Al", -0.001, 12.863, 0.283], ["Al", 2.992, 12.865, 0.285], ["Ir", 4.49, 10.776, 0.59], ["Ir", -1.502, 10.763, 0.591], ["Ir", 1.49, 10.772, 0.596], ["Al", 2.986, 8.681, 0.908], ["Al", 5.984, 8.681, 0.911], ["Al", -0.007, 8.678, 0.91], ["Ir", 4.489, 6.584, 1.184], ["Ir", 1.486, 6.574, 1.194], ["Ir", 7.482, 6.58, 1.201], ["Al", 2.991, 4.482, 1.494], ["Al", 5.993, 4.485, 1.512], ["Al", 0.002, 4.484, 1.52], ["Ir", 4.501, 2.396, 1.791], ["Ir", 1.505, 2.396, 1.801], ["Ir", 7.496, 2.401, 1.807], ["Al", 3.004, 0.295, 2.093], ["Al", 6.002, 0.298, 2.096], ["Al", 0.018, 0.297, 2.1], ["Ir", -1.496, 13.149, 2.359], ["Ir", 1.505, 13.159, 2.364], ["Ir", 4.506, 13.158, 2.37], ["Al", 2.994, 11.055, 2.709], ["Al", 5.979, 11.053, 2.71], ["Al", -0.017, 11.053, 2.714], ["Ir", 4.478, 8.978, 2.974], ["Ir", 1.469, 8.962, 2.982], ["Ir", -1.514, 8.956, 3.014], ["Al", 2.96, 6.88, 3.272], ["Al", 5.979, 6.876, 3.294], ["Al", -0.03, 6.875, 3.325], ["Ir", 4.476, 4.771, 3.557], ["Ir", 1.5, 4.768, 3.597], ["Ir", 7.491, 4.768, 3.625], ["Al", 3.023, 2.674, 3.936], ["Al", 6.018, 2.686, 3.947], ["Al", 0.026, 2.682, 3.965], ["Ir", 4.526, 0.6, 4.14], ["Ir", 1.526, 0.583, 4.158], ["Ir", 7.525, 0.607, 4.173], ["Al", -0.004, 13.439, 4.435], ["Al", 3.054, 13.435, 4.437], ["Al", 6.02, 13.439, 4.48], ["Ir", 1.48, 11.328, 4.748], ["Ir", -1.525, 11.336, 4.784], ["Ir", 4.491, 11.341, 4.787], ["Al", 2.927, 9.282, 5.122], ["Al", 5.955, 9.259, 5.163], ["Al", -0.052, 9.252, 5.198], ["Ir", 4.431, 7.149, 5.3], ["Ir", 1.454, 7.144, 5.375], ["Ir", 7.403, 7.076, 5.467], ["Al", 5.858, 5.072, 5.658], ["Al", 3.001, 5.051, 5.769], ["Al", 0.114, 5.059, 5.802], ["Ir", 1.56, 2.97, 6.026], ["Ir", 4.551, 2.967, 6.042], ["Ir", 7.546, 3.059, 6.129], ["Al", 6.06, 0.833, 6.274], ["Al", 3.113, 0.843, 6.326], ["Al", 0.071, 0.856, 6.336], ["Ir", 1.564, 13.689, 6.396], ["Ir", 4.575, 13.68, 6.524], ["Ir", -1.428, 13.697, 6.525], ["Al", -0.048, 11.602, 6.872], ["Al", 2.969, 11.624, 6.948], ["Ir", 4.395, 9.574, 7.176], ["Al", 5.935, 11.64, 7.28], ["Ir", -1.61, 9.546, 7.293], ["Al", 2.927, 7.506, 7.317], ["Ir", 1.4, 9.606, 7.337], ["Al", 5.744, 7.472, 7.496], ["Al", -0.112, 7.455, 7.498], ["Al", 7.228, 4.996, 7.885], ["Al", 3.139, 2.996, 8.177], ["Al", 5.98, 2.637, 8.241], ["Al", 0.286, 3.319, 8.341], ["Al", 2.992, 14.13, 8.379], ["Al", 0.236, 13.99, 8.422], ["Ir", 1.675, 1.056, 8.423], ["Ir", 7.725, 1.013, 8.526], ["Al", -2.786, 13.881, 8.738], ["Ir", 4.849, 4.613, 8.992], ["Al", 2.441, 5.433, 9.271], ["Ir", 0.0, 5.82, 9.338], ["Ir", 4.016, 7.427, 9.473], ["Al", 1.48, 8.129, 9.53], ["Al", 1.211, 10.897, 9.594], ["Al", 4.979, 9.721, 9.66], ["Al", -1.233, 9.205, 9.731], ["Al", 6.472, 6.313, 9.914], ["Ir", 6.467, 11.697, 9.988], ["Al", 4.108, 12.409, 10.268], ["Ir", 1.726, 13.308, 10.323], ["Al", 3.184, 0.67, 10.457], ["Al", 0.484, 1.463, 10.579], ["Al", 6.439, 0.42, 10.601], ["Al", -0.671, 13.048, 10.859], ["Al", 5.073, 3.184, 10.96], ["Al", 0.371, 4.389, 11.22], ["Al", 4.261, 5.746, 11.36], ["Ir", 1.845, 6.54, 11.5], ["Al", -0.657, 7.145, 11.513], ["Ir", 5.892, 8.047, 11.59], ["Al", 3.267, 8.694, 11.644], ["Ir", 0.69, 9.341, 11.653], ["Al", -1.703, 10.297, 12.003], ["Ir", 4.657, 10.749, 12.076], ["Al", 2.105, 11.467, 12.106], ["Al", 6.109, 12.926, 12.238], ["Ir", 3.674, 13.597, 12.498], ["Ir", 1.692, 0.02, 12.538], ["Al", 1.164, 14.186, 12.588], ["Ir", 5.637, 1.437, 12.752], ["Al", 8.15, 0.644, 12.786], ["Al", 3.147, 2.112, 12.916], ["Ir", 0.647, 2.738, 12.973], ["Al", 7.199, 3.477, 13.104], ["Al", 2.272, 4.784, 13.242], ["Ir", 4.739, 4.162, 13.25], ["Al", 6.273, 6.233, 13.376], ["Ir", -0.236, 5.55, 13.452], ["Ir", 3.762, 6.96, 13.623], ["Al", 1.251, 7.683, 13.689], ["Ir", -1.235, 8.36, 13.805], ["Al", 5.231, 9.044, 13.895], ["Al", 0.208, 10.51, 14.001], ["Ir", 2.709, 9.751, 14.004], ["Ir", 6.692, 11.156, 14.259], ["Al", 4.194, 11.845, 14.33], ["Al", -0.782, 13.193, 14.357], ["Ir", 1.7, 12.532, 14.467], ["Ir", 5.705, 13.932, 14.635], ["Al", 3.189, 14.65, 14.736], ["Ir", 3.702, 0.375, 14.821], ["Al", 1.214, 1.054, 14.884], ["Ir", 7.689, 1.76, 15.037], ["Al", 5.207, 2.468, 15.126], ["Ir", 2.712, 3.156, 15.234], ["Al", 0.239, 3.85, 15.295], ["Ir", 6.73, 4.568, 15.417], ["Al", 4.235, 5.269, 15.518], ["Ir", 1.754, 5.951, 15.614], ["Al", -0.75, 6.67, 15.692], ["Ir", 5.736, 7.354, 15.793], ["Al", 3.231, 8.045, 15.906], ["Ir", 0.74, 8.763, 15.989], ["Al", -1.765, 9.451, 16.101], ["Ir", 4.698, 10.132, 16.235], ["Al", 2.215, 10.832, 16.325], ["Ir", -0.287, 11.539, 16.409], ["Al", 6.208, 12.231, 16.528], ["Ir", 3.72, 12.936, 16.637], ["Al", 1.215, 13.628, 16.712], ["Ir", -1.27, 14.326, 16.787], ["Al", 8.216, 0.049, 16.91], ["Ir", 5.718, 0.769, 17.017], ["Al", 3.225, 1.462, 17.108]], "upper_crystal": {"fills_the_heights_above_A": 17.158, "vectors_A": [[-8.9808, 0.0, 0.0], [2.9936, -14.968, 0.0], [3.9915, 1.397, 0.1996]], "atoms_A": [["Ir", 5.72, 0.764, 17.009], ["Al", 3.225, 1.462, 17.108]]}}, "notes_on_the_results": {"doubts": ["Fewer than two of the independent searches ended on a form that r²SCAN puts within 0.03 J/m² of this one, so a lower one may well exist.", "In r²SCAN, PBEsol, LAK and PBEsol+SOC: a crystal's potential in the slab strays from its bulk's by over 0.15 eV somewhere, so the slab may be too short."]}, "run_times": ["search for the boundary's low forms, on the learned potentials NEP89, PET-MAD-XS and PET-MAD, 5 runs: 7,588 to 7,667 s each on 32 vCPUs (AMD EPYC, Intel Xeon).", "anneals by molecular dynamics, and relaxations with a learned potential, and not DFT, 3 runs (318 to 330 atoms): 673 to 722 s each on one shared H100.", "r²SCAN relaxation of a form of the boundary, in our DFT code, 27 runs (318 to 330 atoms): 18 to 36 s each on one H100.", "r²SCAN relaxation of the guest in the perfect crystal, in our DFT code (144 atoms): 12 s on one H100.", "r²SCAN single point of the perfect supercell, in our DFT code, 2 runs (144 atoms): 11 to 62 s each on one H100.", "r²SCAN single point of the guest in the perfect crystal, in our DFT code (144 atoms): 69 s on one H100.", "PBEsol relaxation of the bulk, in our DFT code (2 atoms): 7 s on one H200.", "PBEsol single point of the guest in the perfect crystal, in our DFT code (144 atoms): 43 s on one H100.", "PBEsol single point of the perfect supercell, in our DFT code (144 atoms): 48 s on one H100.", "RPBE relaxation of the bulk, in our DFT code (2 atoms): 13 s on one H200.", "RPBE single point of the guest in the perfect crystal, in our DFT code (144 atoms): 37 s on one H100.", "RPBE single point of the perfect supercell, in our DFT code (144 atoms): 27 s on one H100.", "r²SCAN single point of the bicrystal with its guests, in our DFT code (322 atoms): 160 s on one H100.", "r²SCAN single points of the grains' perfect crystals, in our DFT code (2 atoms): 16 s on one H100.", "PBEsol single point of the bicrystal with its guests, in our DFT code (322 atoms): 65 s on one H100.", "PBEsol single points of the grains' perfect crystals, in our DFT code (2 atoms): 11 s on one H200.", "RPBE single point of the bicrystal with its guests, in our DFT code (322 atoms): 72 s on one H100.", "RPBE single points of the grains' perfect crystals, in our DFT code (2 atoms): 16 s on one H200.", "r²SCAN single point of the bicrystal, in our DFT code (322 atoms): 141 s on one H200.", "PBEsol single point of the bicrystal, in our DFT code (322 atoms): 58 s on one H200.", "RPBE single point of the bicrystal, in our DFT code (322 atoms): 66 s on one H200.", "r²SCAN transmission in our DFT code, 2 runs (463 atoms): 897 s each on one H100.", "PBEsol transmission in our DFT code, 2 runs (463 atoms): 269 to 298 s each on one H100.", "LAK transmission in our DFT code, 2 runs (463 atoms): 905 to 934 s each on one H100.", "PBEsol+SOC transmission in our DFT code, 2 runs (463 atoms): 3,226 to 3,414 s each on one H100."]}